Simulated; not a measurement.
{"formula": "Ti2PdCu", "space_group": "Pmmm", "property": "magnetic ordering temperature, exchange couplings and magnons", "method": {"name": "r²SCAN linear response, with a classical Monte Carlo", "program": "The DFT code and UppASD 6.0.2"}, "notes": ["The spins are turned slightly, with all the electrons free to relax, and the energy is mapped on E = −Σ J e·e over pairs of unit vectors, so a positive J favours parallel spins.", "The model leaves out anisotropy, which can hold a collinear order against a small gain.", "The Curie–Weiss temperature is much rougher than an ordering temperature, and can have the wrong sign where couplings compete.", "A coupling's neighbours are the number of such pairs that an atom of its first site has, on average.", "The remaining notes are on the crystal's structure and ground state.", "r²SCAN can give a metal moments that are too large, or that the real one lacks, and can choose the wrong order."], "caution": "Some of these results are doubtful; see the notes after them.", "structure": {"cell": {"a": 2.804, "b": 3.839, "c": 5.497}, "sites": [["Ti", "2q", 0, 0, 0.2608], ["Pd", "1f", 0.5, 0.5, 0], ["Cu", "1h", 0.5, 0.5, 0.5]], "relaxed_in": "r²SCAN", "starting_structure": "a calculated one from the Alexandria database"}, "values": {"neel_temperature_K": null, "mean_field_temperature_K": null, "curie_weiss_temperature_K": 272, "model_keeps_the_order": false, "magnon_bandwidth_meV": null, "mean_spins_with_what_they_induce_μB": {"Ti": 0.88}, "chief_couplings": [{"pair": "Ti–Ti", "distance_Å": 2.63, "neighbours": 1, "spins": "parallel", "J_meV": 42.9}, {"pair": "Ti–Ti", "distance_Å": 2.8, "neighbours": 2, "spins": "parallel", "J_meV": 24.8}, {"pair": "Ti–Ti", "distance_Å": 2.87, "neighbours": 1, "spins": "opposed", "J_meV": 5.4}, {"pair": "Ti–Ti", "distance_Å": 3.84, "neighbours": 2, "spins": "parallel", "J_meV": -8.0}, {"pair": "Ti–Ti", "distance_Å": 3.84, "neighbours": 2, "spins": "opposed", "J_meV": 0.6}, {"pair": "Ti–Ti", "distance_Å": 4.01, "neighbours": 2, "spins": "opposed", "J_meV": -1.5}, {"pair": "Ti–Ti", "distance_Å": 5.5, "neighbours": 2, "spins": "opposed", "J_meV": -6.8}, {"pair": "Ti–Ti", "distance_Å": 6.19, "neighbours": 2, "spins": "parallel", "J_meV": 3.2}]}, "ground_state": {"method": "r²SCAN", "program": "dft", "energy_above_hull_meV_per_atom": 65, "magnetic_order": "antiferromagnetic"}, "notes_on_the_results": {"notes": ["In this calculation it is a metal.", "All of one atom's couplings add up to: Ti +87.4 meV. In such a sum each counts as positive where it favours this order. The model fades them out between 12 and 24 Å, and each sum is of the faded ones, though the chief couplings are given whole. In the model, parallel spins lie 8.5 meV per spin above this order, with the structure held.", "Cooled in UppASD, the model ends in a spiral or canted state, 0.21 meV per spin below this order. That gain is 0.5% of the cooled state's energy. In that state the Ti–Ti pairs at 4.65 Å that are opposed in this order have a mean cosine of +0.71, and the Ti–Ti pairs at 4.75 Å that are opposed in this order have a mean cosine of +0.71.", "In a classical Monte Carlo (UppASD) the cooled state orders at 156 K, against 338 K in mean field. Since that state isn't the collinear order that was calculated, neither of its temperatures is given as a value. Couplings from small turns may not hold so far from the calculated order, so they suggest only that turning some spins would lower it. Moments this small change their size as they turn, which the model leaves out, so the temperatures may be wrong by a factor of two or more.", "The response is on a k-mesh of 900 points, with a smearing of 0.1 eV.", "A metal's distant couplings converge slowly. In our test on 142 metals of up to 16 atoms, by the force theorem, a k-mesh 1.5 times as fine, with the couplings faded out by 36 Å, changed the mean-field temperature by a median 1%. It changed those stiffnesses and magnon speeds that we would give as values by a median 3%, and one in ten by over 14%, and it reversed the order's stability against small turns in 9 of the metals."]}, "run_times": {"this_property": ["r²SCAN single point (8 atoms, 120 k-points, spin-polarised, light settings): 11 s on 4 vCPUs (Intel Xeon).", "r²SCAN single point with exchange couplings (8 atoms, 900 k-points, spin-polarised): 12 min on 16 vCPUs (Intel Xeon).", "UppASD, classical Heisenberg Monte Carlo temperature scan with the model's ground state (4 spins and 3,964 couplings per cell, supercells of some thousands of spins): 13 min on 4 vCPUs (AMD EPYC).", "Together these used 4.0 vCPU-hours."]}}